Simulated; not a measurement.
{"formula": "PbTm2Se4", "space_group": "Pnma", "property": "Bader charges", "method": {"name": "r²SCAN+rVV10, with Bader's analysis of the density", "program": "our DFT code", "known_error": "In our tests on ten compounds of lanthanides with 4f in the core, our DFT code's charge on the lanthanide was 0.03 to 0.08 e higher than VASP's, and no other element's differed by more."}, "notes": ["A Bader charge is not an oxidation state: in a salt it's usually smaller, and in an alloy it also counts how the atoms share the space.", "Our own script averages the atoms' charges, and gives any maximum of the density on a bond between two like atoms of a non-metal or metalloid to those atoms.", "The values leave out spin–orbit coupling.", "The remaining notes are on the crystal's structure and ground state.", "Tm is calculated as trivalent, with its 4f electrons held in the core, so their moment and levels are left out. Its PAW file is pslibrary's, regenerated with an added f projector that was set by agreement with VASP.", "Tm's empty 4f level may really lie below the conduction band, and narrow the gap.", "The gap in r²SCAN+rVV10 is usually too narrow, unless a real 4f level lies inside it.", "With spin–orbit coupling a gap in r²SCAN+rVV10 is usually too narrow, so it needn't be nearer the real one than the gap without.", "The ground state's values with spin–orbit coupling are our DFT code's without it, plus the changes that VASP finds in r²SCAN, since our DFT code can't add it with our PAW files that hold 4f electrons in the core."], "caution": "The crystal's structure or ground state is in some doubt; see the notes after the results.", "structure": {"cell": {"a": 12.407, "b": 4.048, "c": 14.78}, "sites": [["Pb", "4c", 0.2228, 0.25, 0.1686], ["Tm", "4c", 0.0578, 0.25, 0.3917], ["Tm", "4c", 0.0829, 0.25, 0.9021], ["Se", "4c", 0.0921, 0.25, 0.5769], ["Se", "4c", 0.2943, 0.25, 0.832], ["Se", "4c", 0.3715, 0.25, 0.5288], ["Se", "4c", 0.4798, 0.25, 0.2865]], "relaxed_in": "r²SCAN+rVV10", "starting_structure": "a calculated one from the Materials Project"}, "values": {"mean_charges_e": {"Pb": 1.06, "Tm": 1.91, "Se": -1.22}, "mean_basin_volumes_Å3": {"Pb": 25.0, "Tm": 15.1, "Se": 32.6}}, "ground_state": {"method": "r²SCAN+rVV10", "program": "our DFT code", "energy_above_hull_meV_per_atom": 7, "magnetic_order_without_4f_moments": "none"}, "notes_on_the_results": {"notes": ["The remaining notes are on the crystal's structure and ground state.", "Learned potentials relaxed some other structures of this formula and put them higher, and DFT didn't calculate them, so one may still be lower.", "The ground state's band edges weren't searched for again with spin–orbit coupling, so its gap with that may be too wide."]}, "run_times": {"this_property": ["Our DFT code, r²SCAN+rVV10 single point with Bader charges (28 atoms, 81 k-points): 33 s on 16 vCPUs (AMD EPYC)."]}}